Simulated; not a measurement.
{"film": "amorphous In–Ga–Zn oxide (In:Ga:Zn = 5:1:3)", "defect": "one added F", "series": "Added F atoms in amorphous In–Ga–Zn oxide (In:Ga:Zn = 5:1:3), from site to site", "method": "Plane-wave PAW DFT in our DFT code, at the one k-point (¼, ¼, ¼) and at the film's own fixed lattice. r²SCAN found the structures, with the middle of a smooth cutoff at 330 eV in the searches and then at 540 eV. HSE06, DD-PBE0 and HISS are single points at those structures, at 510 eV. DD-PBE0 has 1/ε∞ = 0.255 of exact exchange, by the film's calculated ε∞, and HISS is a double range-separated hybrid. An even number of electrons was relaxed without spin, and then tested for a lower magnetic state in r²SCAN, but not in the hybrids. \"HSE06, relaxed\" is no single point, but has each structure converged again in HSE06. At each charge DFT relaxed starting structures about the site. Where a first round of those gave a form of the wanted sort, with an even number of electrons, a learned potential proposed more. The lowest form of that sort was taken, which needn't be the lowest in the cell. Where hops were searched, it then settled, step by step, into any lower minimum that it reaches with its charge kept, either over less than 0.2 eV or, if that minimum is no hop away, by a way no higher than its lowest hop. The film wasn't annealed about it. Only the ion F⁻ was searched, between the film's atoms or in the place of an O that it pushes out. The first starts lay within about 3.5 Å of the chosen O, and were followed wherever they relaxed to. A formation energy has the Fermi level at the same method's conduction edge, counts F from ½F₂ at rest, and has Kumagai and Oba's correction for a charge's images. The edges are from a 2×2×2 mesh through Γ. Electrons that spread over more than a quarter of the atoms are the band's, and give no value. Atoms' charges and spins, lengths and harmonic wavenumbers are r²SCAN's, the last with all but the defect's own atoms held. A free energy adds the ideal gases, those atoms' modes and an O₂'s spin states, less the chosen O's three modes for each O of the film that those atoms include or replace, and no other change in the film's vibrations or edges. To see whether the glass itself had relaxed, each of r²SCAN's forms was undone and relaxed, which can miss a gain. A form one hop away wasn't, and may include one. It's the end of a hop that was recorded, and others may end lower. In, Ga and Zn count as bonded to O, F or N within 2.65, 2.35 and 2.5 Å, and to Cl within 0.35 more. Two anions are bonded within 2.1 Å, or 2.3 with Cl. A metal's count of O leaves out an added O₂. Its bond to O is broken or made if it passes that length by 0.15 Å on both sides. Coordinates are in Å from the middle of the defect's anions, or from the O that has most of a lone hole, as are a form's distances to the chosen site and to other forms. The film's change leaves out any atom that is added or taken out, with its bonds.", "film's_making": "The film is modelled by 6 cubic, periodic and stoichiometric cells of 168 atoms, with no surface and no hydrogen of their own. A learned potential cooled each from a melt, at 10 K/ps from 1,900 to 700 K, at no pressure. 2 more of this film's cells were dropped for beginning to crystallise. r²SCAN relaxed the cells to zero pressure, though a cube keeps a shear stress of about 1 GPa, and aged them: it put a vacancy (neutral, and +2) or a proton at each O, or a hydride beside each metal atom, relaxed, undid that and relaxed again, and kept any form that was over 0.04 eV lower with no O–O or metal–metal bond. A wider search can still find lower ones. A sputtered or ALD film isn't made so, and its structure may differ.", "known_errors": "At 30 sites of ten such defects in three compositions, r²SCAN's search was repeated with up to twice the starts and other random shakes. Of their 55 forms, 51 kept their energy within 0.05 eV. The other four differed by 0.3 to 0.5 eV (20 to 35% of r²SCAN's mean gap), two each way, so a search can miss a lower form. In cells four times as large, relaxed again in r²SCAN at the lower cutoff and with no new search, 55 formation energies moved by 0.13 eV, and 39 levels by 0.12 (root mean squares; both about 9% of that gap). Those of charged added O, of two holes and of two trapped electrons moved by up to 0.5. At the same structures, 16 r²SCAN levels differed in VASP by 0.04 eV, and 47 formation energies by 0.08 (root mean squares; 3 and 6% of that gap).", "lab_check": "No energy or level of this defect in an amorphous film was compared with a measurement, so those and their trends with composition are unchecked. In crystals, the enthalpies of making ZnF₂ and GaF₃ from their metals' oxides and F₂, with O₂ given off, were compared with measured ones, at 298 K and with r²SCAN's harmonic modes. HSE06's were 2.5% off (0.05 eV for each F; a root mean square), within our bar of 0.2 eV, r²SCAN's and DD-PBE0's 3%, and HISS's 6%. HSE06's gap of amorphous InGaZnO₄ is 21% under measured ones, and DD-PBE0's and HISS's are 8 to 9% over.", "cell": {"atoms": "In40 Ga8 Zn24 O96", "side_Å": 12.96, "film's_density_g/cm³": 6.31}, "site": "cell 3, site 164, an O that was chosen at random, apart from its cell's others", "cell's_gap_eV": {"r²SCAN": 0.97, "HSE06": 2.04, "DD-PBE0": 2.78, "HISS": 2.94, "HSE06, relaxed": 2.08}, "calculated_static_permittivity_in_the_correction": 14.3, "charges": [{"charge": "−1", "starting_structures": "45", "it_is": "a fluoride ion", "its_anions": [{"atom": "F", "its_metals_(and_how_many_O_each_has)": "In at 2.16 Å (6 O), In at 2.16 Å (5 O), In at 2.40 Å (5 O)", "Bader_charge_e": -0.79}], "from_the_chosen_site_Å": 4.62, "film's_change": {"furthest_move": "O by 0.92 Å", "move_over_0.5_Å": "1 O", "bonds_broken": "2 In–O", "bonds_made": "1 In–O and 1 Zn–O"}, "atoms_within_3.5_Å_xyz": "F 0.00 0.00 0.00; In -1.02 -1.65 -0.95; In 1.87 0.94 -0.55; In -1.94 1.42 -0.11; O 0.26 2.53 -0.41; O -1.97 0.20 -1.75; O 0.35 -0.66 2.55; O -2.32 -1.25 0.90; O 0.30 -1.18 -2.57; O 0.28 -2.83 0.39; O 2.33 1.17 1.44; Ga -1.40 -1.15 2.49; O -1.40 2.12 1.75; O 2.94 -0.86 -1.08; Zn 0.25 0.69 -3.40; O 1.81 1.54 -2.57; In 1.09 1.11 3.13", "its_own_atoms'_wavenumbers_cm⁻¹": [420, 275, 239], "formation_energy_eV": {"r²SCAN": -2.65, "HSE06": -2.57, "DD-PBE0": -2.92, "HISS": -3.31, "HSE06, relaxed": -2.6}, "of_which_the_images'_correction_in_r²SCAN_eV": 0.09, "to_add_for_a_free_energy_eV": {"against": "1 bar of F₂", "100 °C": 0.34, "250 °C": 0.46}}], "notes": ["At charge −1, the film doesn't go back once the defect is undone, but in r²SCAN stays 0.19 eV over where it began."], "note_on_the_runs": "A run of rough relaxations has up to four, with the time of all and the steps of the longest.", "run_times": ["rough r²SCAN relaxations of a search, in our DFT code, 13 runs (168 to 169 atoms): 88 to 1,376 s each on 4 vCPUs (AMD EPYC, Intel Xeon).", "relaxations with a learned potential, and not DFT (169 atoms): 7 s on one shared H100.", "r²SCAN relaxation and single point, in our DFT code, 3 runs (168 to 169 atoms): 237 to 267 s each on 8 vCPUs (AMD EPYC, Intel Xeon).", "single points in HSE06, DD-PBE0, HISS, with the search for lower states, in our DFT code (169 atoms): 54 s on one H100.", "HSE06 relaxation and single point, in our DFT code (169 atoms): 24 s on one H100.", "r²SCAN force constants by finite differences, in our DFT code, 2 runs (168 to 169 atoms): 206 to 230 s each on 8 vCPUs (AMD EPYC).", "the molecule F₂ in each method, with its modes, in our DFT code (2 atoms): 210 s on 8 vCPUs (AMD EPYC 9755).", "rough r²SCAN relaxations of a search, in our DFT code (168 atoms): 79 s on 8 vCPUs (AMD EPYC).", "single points in HSE06, DD-PBE0, HISS, with the search for lower states, in our DFT code (168 atoms): 52 s on one H200.", "HSE06 relaxation and single point, in our DFT code (168 atoms): 21 s on one H200.", "single points in r²SCAN, HSE06, DD-PBE0, HISS, with the search for lower states, in our DFT code (168 atoms): 120 s on one H200.", "single points in HSE06, with the search for lower states, in our DFT code (168 atoms): 35 s on one H200."]}